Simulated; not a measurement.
{"property": "adsorption energy", "adsorbate": "HNEtMe", "adsorbate_name": "ethylmethylamine", "adsorbate_formula": "C3H9N", "surface": "Ir(111), with a quarter layer of O in fcc hollows (2×2)", "series": ["Adsorption of the secondary amines on Ir(111), with a quarter layer of O in fcc hollows (2×2), changing the alkyl groups"], "definition": "The energy of the slab with one adsorbate, less those of the relaxed clean slab and the free adsorbate, so that a negative one means binding. It has no zero-point, thermal or spin–orbit term.", "method": "Plane-wave PAW DFT, with a dipole correction and Gaussian smearing of 0.2 eV, extrapolated to none. r²SCAN+rVV10 relaxed the slabs at a cutoff of 570 eV with a shifted 2×2 mesh, and their energies are single points with a shifted 3×3 mesh. rev-vdW-DF2 and vdW-DF2 each relaxed the lowest structure and its references again, with no search of its own (so a looser form may be lower in it) and with the slab scaled to its own lattice, at 510 eV (570 for vdW-DF2). The free adsorbate is in a box, at Γ with 0.01 eV of smearing, relaxed from a conformer that the learned potential OrbMol chose. The DFT code's cutoffs are the middle of a smooth edge, and its single points have its search for lower electronic states. The slab's runs have no spin.", "slab": "The slab was cut from the bulk crystal, with 4 atomic layers. The lowest 2 are held at the bulk's places. Its cell has 64 Ir and 4 O, and one adsorbate on one side, which is 0.98 per nm².", "search": "The learned potential PET-MAD with D3 and another learned potential proposed poses from 240 starts and 48 further moves. DFT took a few steps in 10 trials, and went on to relax 5. The search was for the whole molecule, and didn't look for its reactions, whose products may lie much lower. Starts were put in contact, so a barrier may lie between the gas and a structure here.", "known_errors": "This sort of face wasn't checked against measurements. On others r²SCAN+rVV10 mostly bound small adsorbates too strongly, with mean errors of 23% for atoms, radicals and CO on bare metals, 31% for other molecules there and 41% on bare conducting compounds. Against the RPA on its own structures, on Cu, Ru, Mo and TiN, r²SCAN+rVV10 bound molecules more strongly by 0.42 eV on average (44%, in 38 cases), and atoms and radicals by 0.45 eV (12%, in 17). rev-vdW-DF2 did so by 21% and 13%. In 70 random cases, two searches that were at least as thorough as this one differed by over 0.05 eV in five (by up to 1.2 eV, or about 50%), and in a sixth only one of them found a minimum with the molecule whole. So a lower structure is missed in a few per cent or more. In 25 cases, 1.3 to 2 times the area moved the energy by 0.02 eV on average (1%), and 0.19 at most. On ten metallic faces two more held layers moved CO's and O's energies by 0.06 eV on average (2%), and by 0.13 at most. ", "adsorption_energy_eV": {"r²SCAN+rVV10": -1.83, "rev-vdW-DF2": -1.6, "vdW-DF2": -1.19}, "agreement": "The 3 functionals agree on the sign. They span 0.64 eV, or 35% of r²SCAN+rVV10's value.", "log10_of_the_desorption_rate_per_s": {"about": "Only an estimate, which takes the binding energy for the barrier. Its prefactor of 1e16 per second is assumed, and could be off by two or three powers of ten. Each 0.1 eV of error in the energy is about another, and r²SCAN+rVV10 mostly binds too strongly, so the true rate is probably higher, and may lie outside the range. A reaction may come first.", "150 °C": {"r²SCAN+rVV10": -6, "range_over_the_functionals": [-6, 2]}, "300 °C": {"r²SCAN+rVV10": 0, "range_over_the_functionals": [0, 6]}}, "in_r²SCAN+rVV10": {"geometry": {"about": "A bond here is a distance within 0.4 Å of the sum of two covalent radii, or 0.3 Å with H.", "binding": "Its N is bonded to 1 Ir of the surface.", "bonds_to_the_surface": {"adsorbate N (which had bonds to 2 C and 1 H) to surface Ir": {"ang": [2.2], "bond_index_ICOBI": [0.39]}}, "height_of_its_lowest_N_over_the_outermost_O_ang": 1.06, "its_most_changed_bonds_free_and_adsorbed_ang": {"C–N": [[1.455, 1.499], [1.452, 1.484]], "C–H": [[1.106, 1.091], [1.103, 1.092], [1.09, 1.085], [1.095, 1.09]]}, "angles_free_and_adsorbed_deg": {"at its bonded N": [[108.9, 109.5, 112.6], [106.7, 107.6, 108.2]]}, "largest_move_in_the_slab_but_for_H_ang": {"Ir": 0.15}, "shortest_distance_to_its_periodic_images_ang": 6.65}, "parts_of_the_energy_eV": {"straining_the_slab": 0.17, "straining_the_adsorbate": 0.17, "joining_the_two_in_those_shapes": -2.17}, "rVV10's_term_within_the_whole_eV": -0.5, "bader_charges_e": {"net_on_the_adsorbate's_atoms": 0.26, "at_its_closest_bonds_before_and_after": {"adsorbate N (which had bonds to 2 C and 1 H)": [-1.03, -0.99], "surface Ir": [-0.06, 0.12]}}, "dipole_of_the_free_adsorbate_debye": 0.9, "work_function_clean_and_covered_eV": [5.76, 4.47], "d_band_centre_of_the_clean_site_from_the_fermi_level_eV": {"Ir": -2.27}, "other_relaxed_structures": [{"binding": "Its N is bonded to 1 Ir of the surface. It donates 1 hydrogen bond.", "closest_bonds": ["adsorbate N (which had bonds to 2 C and 1 H) to surface Ir, 2.22 Å"], "energy_from_the_same_zero_eV": -1.8}, {"binding": "1 of its H is bonded to 1 Ir of the surface. It donates 1 hydrogen bond.", "closest_bonds": ["adsorbate H (which had bonds to 1 C) to surface Ir, 1.75 Å"], "energy_from_the_same_zero_eV": -1.22}], "structure": {"about": "In Å, from the slab's nearest atom, with z along the outward normal.", "cell_ang": [[10.844, 0.0, 0.0], [-5.422, 9.391, 0.0], [0.0, 0.0, 29.0]], "adsorbate": ["C 3.34 -3.11 3.02", "C 3.84 -2.38 1.78", "N 2.74 -1.65 1.08", "C 2.51 -0.36 1.79", "H 4.18 -3.63 3.49", "H 2.60 -3.86 2.74", "H 2.91 -2.44 3.76", "H 4.62 -1.65 2.00", "H 4.27 -3.11 1.09", "H 1.89 -2.21 1.19", "H 3.34 0.31 1.56", "H 1.58 0.08 1.47", "H 2.48 -0.54 2.87"], "nearest_atoms_of_the_slab": ["O 0.00 0.00 0.00", "Ir 2.75 -1.56 -1.12", "Ir 4.14 -3.90 -1.23", "O 2.72 -4.70 0.02", "O 5.44 0.00 0.03", "Ir 1.43 0.83 -1.22", "Ir 4.04 0.82 -1.21", "Ir 1.31 -3.89 -1.20", "Ir 5.46 -1.62 -1.22", "Ir 0.01 -1.64 -1.20", "Ir 6.75 -3.89 -1.20"]}}, "as_the_other_functionals_relaxed_it": {"rev-vdW-DF2": {"lattice_longer_by_percent": 0.6, "bond_from_its_N_to_Ir_ang": 2.23}, "vdW-DF2": {"lattice_longer_by_percent": 4.0, "bond_from_its_N_to_Ir_ang": 2.34}}, "orbital_levels_from_the_vacuum_eV": {"about": "An empty level within 1.2 eV of the vacuum is left out.", "r²SCAN+rVV10": {"free_adsorbate": {"highest_filled": -5.27}}}, "runs_below": "They are those on the slab with its adsorbate, and any that ran out of memory. The references' had like inputs, and are left out with their warnings. The first steps were stopped after six on purpose, which the DFT code can call a failure.", "run_times": ["relaxations with a learned potential, and not DFT (81 atoms): 26 s on one shared H100.", "search for poses with the learned potential PET-MAD-S 1.6.0 and D3 (81 atoms): 1,301 s on 16 vCPUs (AMD EPYC).", "r²SCAN+rVV10 first steps from several poses in the DFT code, 3 runs (81 atoms): 701 to 1,362 s each on 8 vCPUs (AMD EPYC, Intel Xeon).", "r²SCAN+rVV10 relaxation, 5 runs (81 atoms): 124 to 1,284 s each on 8 vCPUs (AMD EPYC, Intel Xeon).", "r²SCAN+rVV10 single point, 3 runs (81 atoms): 424 to 1,053 s each on 8 vCPUs (AMD EPYC, Intel Xeon).", "rev-vdW-DF2 relaxation (81 atoms): 264 s on 8 vCPUs (AMD EPYC).", "rev-vdW-DF2 single point (81 atoms): 251 s on 8 vCPUs (Intel Xeon).", "vdW-DF2 relaxation (81 atoms): 335 s on 8 vCPUs (AMD EPYC).", "vdW-DF2 single point (81 atoms): 106 s on 16 vCPUs (Intel Xeon)."]}